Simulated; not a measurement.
{"formula": "Li3CeU2S6", "space_group": "C2/m", "property": "orbital make-up of the electronic states", "method": {"name": "r²SCAN, with Löwdin's projections of the states", "program": "our DFT code", "known_error": "In our tests on 61 crystals, our DFT code and VASP agreed within 0.05 eV on a centre and 1 point on a share nine times in ten, but another choice of orbitals often changes a share by 10 to 60% of itself, and typically moves a centre by 0.1 eV, or by 0.3 for an early metal's d and 0.7 for a metal's p."}, "notes": ["Our DFT code projects the states on free atoms' orbitals, made orthogonal by Löwdin's method, and our own script averages over energy, so counts and shares are approximate.", "A shell's centre is the mean energy of the middle 80% of its filled states, over all its element's atoms, and its marks are the means around their 10% and 90% points. Its count includes its share of the bonds, so a formally empty shell has one too.", "Energies are from the Fermi level, and states are counted down to −12 eV, or −17 for Ce 5d, U 6d and S 3p. A shell may have gaps between its marks, so its centre is a mean and needn't be a level. Weight in a distant band can pull a mark far out, and the centre too.", "In reality the 5f states of U are much changed by spin–orbit coupling and by correlation, which are left out, so their figures are only a rough guide.", "Densities of states are of both spins, and are converged to about 5%, except beside narrow peaks and in dips. Those at the Fermi level are averaged over about 0.1 eV, so beside a steep edge they take in its tail.", "The rest of the states lies in shells that aren't named, such as most elements' outer s, or in no orbital, as between the atoms. Most metals' empty p shells aren't projected on, so their neighbours' counts and shares take in part of that weight.", "The d shells of Ce and U are wide enough to take in part of the neighbours' states, so their weight in the filled states and at the Fermi level can be too high.", "These states are calculated without spin–orbit coupling, which would split Ce 4f.", "The remaining notes are on the crystal's structure and ground state.", "r²SCAN leaves the 4f electron of trivalent Ce at the Fermi level, which can make an insulator a metal. A partly filled 4f shell has several states in r²SCAN, and a calculation can end in one that is up to 0.1 eV per atom above the lowest.", "A partly filled 5f shell has several states in r²SCAN, and a calculation can end in one that is up to 0.1 eV per atom above the lowest, with another gap and another ranking of the magnetic orders.", "The ground state's moments on uranium are the spins alone, without the orbital moments that spin–orbit coupling brings. The real moments on uranium, and their order, may be quite different, or they may vanish.", "r²SCAN puts the filled 5f levels of uranium too high and the empty ones too low, which can close a gap, and then makes its magnetic order unreliable.", "r²SCAN can give a metal moments that are too large, or that the real one lacks, and can choose the wrong order."], "caution": "The crystal's structure or ground state is in some doubt; see the notes after the results.", "values": {"filled_shells": {"Ce 5d": {"electrons_per_atom": 1.8, "centre_eV": null, "lower_mark_eV": null, "upper_mark_eV": -1.5}, "Ce 4f": {"electrons_per_atom": 1.2, "centre_eV": -0.63, "lower_mark_eV": -3.0, "upper_mark_eV": -0.2}, "U 6d": {"electrons_per_atom": 2.1, "centre_eV": null, "lower_mark_eV": null, "upper_mark_eV": -2.4}, "U 5f": {"electrons_per_atom": 3.1, "centre_eV": -0.79, "lower_mark_eV": -3.3, "upper_mark_eV": -0.2}, "S 3p": {"electrons_per_atom": 4.7, "centre_eV": -3.93, "lower_mark_eV": -5.1, "upper_mark_eV": -3.0}}, "states_at_the_fermi_level_per_eV_per_atom": 0.12, "mean_states_per_eV_per_atom_in_ranges_from_the_fermi_level": {"−1.5 to 0 eV": 0.39, "−0.3 to 0 eV": 0.45, "0 to 0.3 eV": 0.12, "0 to 1.5 eV": 1.05}, "shares_at_the_fermi_level_percent": {"U 5f": 47, "Ce 4f": 21, "U 6d": 14, "S 3p": 10, "Ce 5d": 6, "the rest": 3}, "states_at_the_fermi_level_per_eV_per_atom_of_its_element": {"Ce 5d": 0.096, "Ce 4f": 0.31, "U 6d": 0.1, "U 5f": 0.35, "S 3p": 0.024}}, "structure": {"cell": {"a": 6.936, "b": 12.059, "c": 6.662, "beta": 110.24}, "sites": [["Li", "2a", 0, 0, 0], ["Li", "4g", 0, 0.3296, 0], ["Ce", "2d", 0, 0.5, 0.5], ["U", "4h", 0, 0.1664, 0.5], ["S", "4i", 0.246, 0, 0.7583], ["S", "8j", 0.2451, 0.1699, 0.2436]], "relaxed_in": "r²SCAN", "starting_structure": "a calculated one from the Alexandria database"}, "ground_state": {"method": "r²SCAN", "program": "our DFT code", "energy_above_hull_meV_per_atom": 52, "magnetic_order": "ferromagnetic", "kind_of_order_is_decided_in_this_method": false}, "notes_on_the_results": {"notes": ["Part of Ce 5d lies far down, among the s bands, which pull its lower mark down to −12.4 eV, and can pull its centre too, which comes out at −4.79 eV, so neither is given as a value.", "Part of U 6d lies far down, among the s bands, which pull its lower mark down to −13.6 eV, and can pull its centre too, which comes out at −5.45 eV, so neither is given as a value.", "Within 1.5 eV of the Fermi level the density of states, per eV and atom and averaged over about 0.1 eV, is highest (2.75) at the upper end of that range. Unaveraged, it is under 0.002, as in a gap or a very light band, from about −2.67 to −0.82 eV.", "The remaining notes are on the crystal's structure and ground state.", "The magnetic order is undecided, since the lowest states are too close to rank with confidence.", "Spin–orbit coupling takes the ground state's density of states at the Fermi level from 0.12 to 0.17 per eV per atom."]}, "run_times": {"this_property": ["Our DFT code, r²SCAN single point with density of states (12 atoms, 6×6×6 k-mesh, 1,584-point k-mesh for the density of states, spin-polarised): 4.1 min on 16 vCPUs (Intel Xeon)."]}}